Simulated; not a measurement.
{"formula": "Ca2(OH)2BrCl", "space_group": "P3m1", "property": "electric field gradients and quadrupole couplings", "method": {"name": "r²SCAN", "program": "dft", "known_error": "In our tests on 74 crystals, 83 quadrupole couplings of various elements lay typically 10% from the measured ones, and within 25% four times in five, though small ones can be far off."}, "notes": ["The gradients are for atoms at rest. Vzz is the tensor's principal value of largest size. A coupling is the size of eQVzz/h, for the isotope's tabulated quadrupole moment Q (Stone, IAEA, INDC(NDS)-0833, 2021). A site's number counts its element's sites in the structure's order.", "Our tests had no ²H. Where water or a CH₃, NH₃ or NH₄ group turns, a measured coupling is an average, and can be far smaller.", "The remaining notes are on the crystal's structure and ground state.", "The gap in r²SCAN is typically 20 to 30% too narrow, by our tests."], "structure": {"cell": {"a": 3.898, "c": 10.09}, "sites": [["Ca", "1a", 0, 0, 0], ["Ca", "1b", "1/3", "2/3", 0.4823], ["O", "1c", "2/3", "1/3", 0.4199], ["O", "1c", "2/3", "1/3", 0.9367], ["H", "1c", "2/3", "1/3", 0.3241], ["H", "1c", "2/3", "1/3", 0.8408], ["Br", "1a", 0, 0, 0.6789], ["Cl", "1b", "1/3", "2/3", 0.1781]], "relaxed_in": "r²SCAN", "starting_structure": "a calculated one from the Open Quantum Materials Database"}, "values": {"sites": {"Ca1": {"Vzz_1e21_V_per_m2": 4.0, "asymmetry": 0.0, "isotope": "43Ca", "quadrupole_coupling_size_MHz": 3.95, "highest_NQR_line_MHz": 0.846}, "Ca2": {"Vzz_1e21_V_per_m2": 3.59, "asymmetry": 0.0, "isotope": "43Ca", "quadrupole_coupling_size_MHz": 3.54, "highest_NQR_line_MHz": 0.759}, "O1": {"Vzz_1e21_V_per_m2": 11.8, "asymmetry": 0.0, "isotope": "17O", "quadrupole_coupling_size_MHz": 7.32, "highest_NQR_line_MHz": 2.2}, "O2": {"Vzz_1e21_V_per_m2": 11.7, "asymmetry": 0.0, "isotope": "17O", "quadrupole_coupling_size_MHz": 7.24, "highest_NQR_line_MHz": 2.17}, "H1": {"Vzz_1e21_V_per_m2": 4.31, "asymmetry": 0.0, "isotope": "2H", "quadrupole_coupling_size_MHz": 0.298, "highest_NQR_line_MHz": 0.224}, "H2": {"Vzz_1e21_V_per_m2": 4.25, "asymmetry": 0.0, "isotope": "2H", "quadrupole_coupling_size_MHz": 0.293, "highest_NQR_line_MHz": 0.22}, "Br": {"Vzz_1e21_V_per_m2": 7.38, "asymmetry": 0.0, "isotope": "79Br", "quadrupole_coupling_size_MHz": 55.1, "highest_NQR_line_MHz": 27.6}, "Cl": {"Vzz_1e21_V_per_m2": 1.63, "asymmetry": 0.0, "Vzz_axis": "along c", "isotope": "35Cl", "quadrupole_coupling_size_MHz": 3.22, "highest_NQR_line_MHz": 1.61}}}, "ground_state": {"method": "r²SCAN", "program": "dft", "energy_above_hull_meV_per_atom": 1, "magnetic_order": "none"}, "notes_on_the_results": {"notes": ["By Löwdin's projections, Cl's p orbital along the axis of Vzz holds 1.83 electrons, and the two across it 1.87 each on average. These counts move charge from anions to cations, so they compare only between sites with like neighbours, and to about 0.03 electron. In our tests an imbalance of under 0.2 electron followed the gradient poorly."]}, "run_times": {"this_property": ["r²SCAN single point with electric field gradients (8 atoms, 400 k-points): 6 s on 4 vCPUs (AMD EPYC).", "r²SCAN single point (8 atoms, 400 k-points): 13 s on 4 vCPUs (Intel Xeon).", "Together these used 76 vCPU-seconds."]}}